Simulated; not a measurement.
{"formula": "Sc2Te", "space_group": "Immm", "property": "magnetic ground state among collinear orders", "method": {"name": "r²SCAN", "program": "dft", "known_error": "On metals with no moment on V to Ni or in an f shell in our tests, it told rightly whether a magnet has a net moment or is an antiferromagnet in 4 of 7, gave moments to 7 of 18 that have no magnetic order, and made weak magnets' moments several times too large. Its competing phases and elements may have used any of our builds. Put on one zero, their energies agreed within 0.13 meV per atom in nine of ten, but about one magnetic run in fifty ended in another state."}, "notes": ["The moments are spins alone, and a site's is that within a sphere whose radius is about 0.4 of its atom's shortest bond.", "A label such as Sc1 counts that element's sites, in the structure's order.", "The values with spin–orbit coupling rest on a further run, with no atom moved and the spins started along c. All the others leave it out.", "r²SCAN can give a metal moments that are too large, or that the real one lacks, and can choose the wrong order."], "caution": "Some of these results are doubtful; see the notes after them.", "structure": {"cell": {"a": 3.748, "b": 5.947, "c": 13.01}, "sites": [["Sc", "4g", 0, 0.2584, 0], ["Sc", "4i", 0, 0, 0.3203], ["Te", "4j", 0.5, 0, 0.1439]], "relaxed_in": "r²SCAN", "starting_structure": "a calculated one from the Alexandria database"}, "values": {"magnetic_order": "antiferromagnetic", "kind_of_order_is_decided_in_this_method": true, "net_moment_μB_per_formula_unit": 0.0, "site_moments_μB": {"Sc1": [0.34, -0.34]}, "with_spin_orbit": {"sizes_of_spin_moments_μB": {"Sc": {"from": 0.02, "to": 0.34}}}, "without_it_on_the_same_k_points": {"sizes_of_spin_moments_μB": {"Sc": {"from": 0.02, "to": 0.34}}}, "list_of_orders": [{"order": "the ground state's order (spins opposed in all of the Sc1–Sc1 pairs at 2.87 Å, none at 3.74 Å and half at 6.77 Å)", "energy_meV_per_magnetic_atom": -5.0}, {"order": "spins opposed in all of the Sc1–Sc1 pairs at 2.87 Å, all at 3.74 Å and half at 6.77 Å", "energy_meV_per_magnetic_atom": -2.3}, {"order": "parallel spins", "energy_meV_per_magnetic_atom": 0}, {"order": "spins opposed in none of the Sc1–Sc1 pairs at 2.87 Å, none at 3.74 Å and all at 6.77 Å", "energy_meV_per_magnetic_atom": 0.5}]}, "ground_state": {"method": "r²SCAN", "program": "dft", "energy_above_hull_meV_per_atom": 54}, "notes_on_the_results": {"notes": ["By their coarse meshes of k-points, the list's energies can be several meV off.", "The crystal's relaxation began in space group C2/m with 6 atoms in the primitive cell, and ended within 0.03 Å of the higher symmetry of space group Immm.", "The crystal lies 54 meV per atom above another structure of this formula, one from the Materials Project in space group Pnma.", "Spins are opposed in all of the Sc1–Sc1 pairs at 2.87 Å and in none at 3.07 Å. The spins form (011) layers 2.6 to 2.8 Å apart, two up and two down.", "This is the lowest state found from 11 collinear starts. The list's distances and energies, per magnetic atom, are from rougher runs with fewer k-points, on the structure relaxed from parallel spins. With the two compared states relaxed and with the full k-points, this state lies 4.7 meV per magnetic atom below parallel spins. The list leaves out further states, from +2.6 up. The atoms that count as magnetic here are half of the Sc."]}}